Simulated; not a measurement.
{"formula": "Ag2MoI4O14", "space_group": "C2/c", "property": "relaxed structure and ground state", "method": {"name": "r²SCAN+rVV10", "program": "dft", "spin_orbit_shift_from": {"band gap": "r²SCAN+rVV10+SOC", "formation energy": "r²SCAN+rVV10+SOC"}, "in_general": "The crystal is relaxed with density functional theory in a plane-wave PAW code, using r²SCAN+rVV10, with spin. That is r²SCAN, a meta-GGA functional, with the nonlocal rVV10 term for dispersion forces. DFT starts from a learned potential's guess (PET-MAD or PET-OMat) where that lies near the starting structure, and from the starting structure too where the guess goes far. A few collinear magnetic orders are tried wherever a moment survives, and the relaxation keeps the starting symmetry unless such an order lowers it. All this is at 0 K, for perfectly ordered crystals, without zero-point energy, spin–orbit coupling or a Hubbard U."}, "values": {"volume_Å3_per_atom": 14.18, "density_g_per_cm3": 5.82, "formation_energy_eV_per_atom": -0.679, "cohesive_energy_eV_per_atom": 3.44, "band_gap_eV": 2.06, "least_direct_gap_eV": 2.18, "formation_energy_with_spin_orbit_eV_per_atom": -0.666, "band_gap_with_spin_orbit_eV": 2.01, "magnetic_order": "none"}, "structure": {"cell": {"a": 12.487, "b": 5.586, "c": 17.323, "beta": 99.6}, "sites": [["Ag", "8f", 0.1812, -0.0077, 0.464], ["Mo", "4e", 0, 0.9351, 0.25], ["I", "8f", 0.042, 0.4166, 0.5898], ["I", "8f", 0.2154, 0.5042, 0.8252], ["O", "8f", 0.0161, 0.1435, 0.8601], ["O", "8f", 0.0508, 0.3057, 0.999], ["O", "8f", 0.1106, 0.1232, 0.2544], ["O", "8f", 0.114, 0.3656, 0.7477], ["O", "8f", 0.127, 0.3951, 0.3925], ["O", "8f", 0.1607, 0.2517, 0.5697], ["O", "8f", 0.2321, 0.2642, 0.1238]], "relaxed_in": "r²SCAN+rVV10", "starting_structure": "a measured one from the Crystallography Open Database", "before_relaxation": {"space_group": "C2/c", "cell": {"a": 12.629, "b": 5.703, "c": 17.521, "beta": 99.78}, "sites": [["Ag", "8f", 0.1768, 0.0036, 0.461], ["Mo", "4e", 0, 0.9341, 0.25], ["I", "8f", 0.0413, 0.3962, 0.5886], ["I", "8f", 0.213, 0.4908, 0.8254], ["O", "8f", 0.0134, 0.1367, 0.8604], ["O", "8f", 0.0485, 0.3008, 0.9992], ["O", "8f", 0.1087, 0.1181, 0.2569], ["O", "8f", 0.1119, 0.3606, 0.7482], ["O", "8f", 0.127, 0.4086, 0.3911], ["O", "8f", 0.1612, 0.2468, 0.571], ["O", "8f", 0.2321, 0.2707, 0.1258]]}}, "measured": ["Measured at an unlisted temperature: a = 12.629 Å, b = 5.703 Å, c = 17.521 Å and β = 99.78° (Sun et al., Dalton Transactions, 2009; COD 7024506). The relaxed volume is 4.2% smaller. In the measured cell, the relaxed fractional coordinates put every atom within 0.12 Å of its measured place."], "notes_on_the_results": {"notes": ["Relaxed Ag₂MoI₄O₁₄: space group C2/c, 42 atoms in the primitive cell, 14.18 Å³ per atom, 5.82 g/cm³", "Neighbours: Ag has 6 O at 2.38 to 2.61 Å [1 more O at 3.09 Å]. Mo has 6 O (2 at 1.73, 2 at 1.93 and 2 at 2.21 Å) [MoO₆ octahedron, uneven bonds, angles 77 to 105°]. I1 has 5 O (3 at 1.83 to 1.95 and 2 at 2.22 to 2.42 Å). I2 has 3 O (1 at 1.81, 1 at 1.82 and 1 at 1.85 Å) [IO₃ trigonal pyramid]. O1 has 1 Mo at 1.93 Å, 1 I at 1.95 Å (Mo–O–I 129°) and 1 Ag at 2.61 Å. O2 and O5 have 2 I (1 at 1.82 to 1.87 and 1 at 2.22 to 2.42 Å) and 1 Ag at 2.47 to 2.60 Å. O3 has 1 Mo at 1.73 Å. O4 has 1 I at 1.85 Å and 1 Mo at 2.21 Å (I–O–Mo 132°). O6 has 1 I at 1.83 Å and 2 Ag at 2.38 and 2.58 Å. O7 has 1 I at 1.81 Å and 1 Ag at 2.38 Å (I–O–Ag 126°). The shortest Ag–Ag distance is 3.34 Å.", "Formation energy: −0.679 eV per atom, from fcc Ag (space group Fm-3m), bcc Mo (space group Im-3m), solid I₂ (space group Cmce) and O₂ molecules.", "Magnetism: no moments survive from a start with parallel spins.", "Band gap (r²SCAN+rVV10): 2.06 eV, indirect, from the zone-boundary point k = (1, 0, 0) to Γ. The least direct gap is 2.18 eV, at a point near k = (0, 0.47, 0). Here k is in the reciprocal axes of the conventional cell.", "Band gap in r²SCAN+rVV10, with spin–orbit coupling: 2.01 eV, against 2.06 eV without it. With it the least direct gap is 2.11 eV.", "In r²SCAN+rVV10 the coupling raises the formation energy by 0.013 eV per atom, to −0.666."]}, "run_times": {"this_calculation": ["The learned potential PET-MAD, first guess at the structure, which DFT may not use (42 atoms): 20 s on 4 vCPUs (AMD EPYC).", "r²SCAN+rVV10 single point, 2 runs (42 atoms): 11 s (15 k-points, spin-polarised) and 21 s (80 k-points) on 16 vCPUs (AMD EPYC).", "r²SCAN+rVV10 single point (42 atoms, 12 k-points): 33 s on 4 vCPUs (Intel Xeon).", "r²SCAN+rVV10 relaxation (42 atoms, 15 k-points, 13 steps): 29 s on 16 vCPUs (AMD EPYC).", "r²SCAN+rVV10 single point with band energies, 3 runs (42 atoms, 15 k-points): from 9 s (bands at 15 k-points) to 53 s (bands at 64 k-points) on 16 vCPUs, summing to 99 s.", "r²SCAN+rVV10+SOC single point with band energies (42 atoms, 12 k-points, bands at 11 k-points): 35 s on 16 vCPUs (AMD EPYC).", "Together these used 56 vCPU-minutes."]}}